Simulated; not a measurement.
{"formula": "Sr3SnAs4", "space_group": "Pnma", "property": "electric field gradients and quadrupole couplings", "method": {"name": "r²SCAN+rVV10", "program": "dft", "known_error": "In our tests on 74 crystals, 83 quadrupole couplings of various elements lay typically 10% from the measured ones, and within 25% four times in five, though small ones can be far off."}, "notes": ["The gradients are for atoms at rest. Vzz is the tensor's principal value of largest size. A coupling is the size of eQVzz/h, for the isotope's tabulated quadrupole moment Q (Stone, IAEA, INDC(NDS)-0833, 2021). A site's number counts its element's sites in the structure's order.", "Spin–orbit coupling is left out, which can move the gradients at and beside Sn. In our tests it moved some heavy elements' by next to nothing, and Bi's in Bi₂Se₃ by over half."], "caution": "Some of these results are doubtful; see the notes after them.", "values": {"sites": {"Sr1": {"Vzz_1e21_V_per_m2": -5.24, "asymmetry": 0.41, "isotope": "87Sr", "quadrupole_coupling_size_MHz": 38.7, "highest_NQR_line_MHz": 6.36}, "Sr2": {"Vzz_1e21_V_per_m2": 7.18, "asymmetry": 0.19, "isotope": "87Sr", "quadrupole_coupling_size_MHz": 53.0, "highest_NQR_line_MHz": 8.8}, "Sn": {"Vzz_1e21_V_per_m2": 4.55, "asymmetry": 0.82}, "As1": {"Vzz_1e21_V_per_m2": 16.5, "asymmetry": 0.49, "Vzz_axis": "towards a neighbouring Sn", "isotope": "75As", "quadrupole_coupling_size_MHz": 124, "highest_NQR_line_MHz": 64.4}, "As2": {"Vzz_1e21_V_per_m2": 19.6, "asymmetry": 0.25, "Vzz_axis": "towards a neighbouring Sn", "isotope": "75As", "quadrupole_coupling_size_MHz": 147, "highest_NQR_line_MHz": 74.4}, "As3": {"Vzz_1e21_V_per_m2": -21.9, "asymmetry": 0.86, "Vzz_axis": "at 89° to its shortest bond (to As)", "isotope": "75As", "quadrupole_coupling_size_MHz": 165, "highest_NQR_line_MHz": 92.2}}}, "structure": {"cell": {"a": 8.546, "b": 10.811, "c": 9.982}, "sites": [["Sr", "4c", 0.156, 0.25, 0.0903], ["Sr", "8d", 0.0514, 0.5536, 0.3102], ["Sn", "4c", 0.265, 0.25, 0.5425], ["As", "4c", 0.0205, 0.25, 0.3897], ["As", "4c", 0.1849, 0.25, 0.7879], ["As", "8d", 0.1304, 0.5327, 0.9603]], "relaxed_in": "r²SCAN+rVV10", "starting_structure": "a calculated one from the Alexandria database"}, "ground_state": {"method": "r²SCAN+rVV10", "program": "dft", "energy_above_hull_meV_per_atom": 83, "magnetic_order": "none"}, "notes_on_the_results": {"notes": ["By Löwdin's projections, As1's p orbital along the axis of Vzz holds 1.10 electrons, and the two across it 1.44 each on average; As2's p orbital along the axis of Vzz holds 1.10 electrons, and the two across it 1.42 each on average; As3's p orbital along the axis of Vzz holds 1.48 electrons, and the two across it 1.08 each on average. These counts move charge from anions to cations, so they compare only between sites with like neighbours, and to about 0.03 electron. In our tests such counts followed large changes of a gradient, but not always those of about 10%.", "Where the asymmetry is near 1, Vzz's sign and axis say little.", "The remaining notes are on the crystal's structure and ground state.", "At its size, the gap in r²SCAN+rVV10 is typically 20 to 40% too narrow, by our tests, and can be under half the real one."]}, "run_times": {"this_property": ["r²SCAN+rVV10 single point with electric field gradients (32 atoms, 54 k-points): 34 s on 16 vCPUs (Intel Xeon).", "r²SCAN+rVV10 single point (32 atoms, 54 k-points): 22 s on 16 vCPUs (AMD EPYC).", "Together these used 15 vCPU-minutes."]}}